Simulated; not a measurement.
{"formula": "RbHgPuS3", "space_group": "Cmcm", "property": "Bader charges", "method": {"name": "r²SCAN+rVV10, with Bader's analysis of the density", "program": "our DFT code", "known_error": "In our tests on over 100 crystals, our DFT code's and VASP's mean charges of an element differed by 0.01 e in the median, and by about 0.3 e at most, in perchlorates, where our DFT code's match a calculation with all the electrons."}, "notes": ["A Bader charge is not an oxidation state: in a salt it's usually smaller, and in an alloy it also counts how the atoms share the space.", "Our own script averages the atoms' charges, and gives any maximum of the density on a bond between two like atoms of a non-metal or metalloid to those atoms.", "The values leave out spin–orbit coupling.", "The remaining notes are on the crystal's structure and ground state.", "A partly filled 5f shell has several states in r²SCAN, and a calculation can end in one that is up to 0.1 eV per atom above the lowest, with another gap and another ranking of the magnetic orders.", "r²SCAN puts the filled 5f levels of plutonium too high and the empty ones too low, so the real gap may be much wider than r²SCAN's.", "r²SCAN+rVV10 can choose the wrong magnetic order, or give one to a crystal that really has none."], "caution": "The crystal's structure or ground state is in some doubt; see the notes after the results.", "values": {"mean_charges_e": {"Rb": 0.84, "Hg": 0.37, "Pu": 1.81, "S": -1.01}, "mean_basin_volumes_Å3": {"Rb": 27.9, "Hg": 22.7, "Pu": 20.3, "S": 31.1}}, "structure": {"cell": {"a": 4.182, "b": 14.535, "c": 10.798}, "sites": [["Rb", "4c", 0, 0.2619, 0.25], ["Hg", "4c", 0, 0.5522, 0.25], ["Pu", "4a", 0, 0, 0], ["S", "4c", 0, 0.9383, 0.25], ["S", "8f", 0, 0.3734, 0.545]], "relaxed_in": "r²SCAN+rVV10", "starting_structure": "a calculated one from the Alexandria database"}, "ground_state": {"method": "r²SCAN+rVV10", "program": "our DFT code", "energy_above_hull_meV_per_atom": 14, "magnetic_order": "ferromagnetic", "kind_of_order_is_decided_in_this_method": false}, "notes_on_the_results": {"notes": ["The remaining notes are on the crystal's structure and ground state.", "The ground state's moments on plutonium are the spins alone, without the orbital moments that spin–orbit coupling brings. The real moments on plutonium, and their order, may be quite different, or they may vanish.", "The magnetic order is undecided, since the lowest states are too close to rank with confidence."]}, "run_times": {"this_property": ["Our DFT code, r²SCAN+rVV10 single point with Bader charges (12 atoms, 144 k-points, spin-polarised): 55 s on 16 vCPUs (Intel Xeon)."]}}